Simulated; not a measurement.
{"formula": "RuRhPt2", "space_group": "Cm", "property": "optical response and colour of a metal", "method": {"name": "r²SCAN", "program": "dft", "known_error": "In our tests on 21 metals, its reflectance near 633 nm missed the measured one by 4 percentage points in the median, but by 19 to 28 in copper, TiN and AuAl₂, and in an earlier test by 38 in VN."}, "notes": ["The spectrum is that of independent particles, without local fields or spin–orbit coupling. The free electrons' damping isn't calculated, but taken as 0.1 eV. The transitions between bands are smeared by 0.1 eV, and their lifetimes, which would smooth peaks and dips, are left out.", "A reflectance is a flat surface's at normal incidence, and the colour is that of its mirror reflection in daylight. They and ε are means over polarisations. The film is free-standing and has that mean ε, and the sunlight is AM1.5G. The sphere is far smaller than the wavelength, and a value for a range is a mean over photon energy.", "The lowest plasmon is taken as the first energy at which ε₁ rises through zero with an ε₂ under 2, or under 5 if that zero is sharp."], "values": {"unscreened_plasma_energy_of_free_electrons_eV": 6.42, "least_unscreened_plasma_energy_over_polarisations_eV": 4.15, "polarisation_of_plasmon_and_onset": "in the direction in which the crystal conducts best", "lowest_plasmon_eV": null, "interband_onset_eV": null, "reflectance_percent": {"450 nm": 76, "550 nm": 79, "633 nm": 81, "650 nm": 81}, "permittivity_at_633_nm": {"ε1": -34, "ε2": 31}, "interband_ε2": {"0.5 eV": 219, "0.75 eV": 181, "1 eV": 121, "1.25 eV": 70, "1.5 eV": 47, "2 eV": 29, "3 eV": 15, "5 eV": 4.6}, "plasmonic_quality_−ε1/ε2_at_633_nm": 1.1, "colour_CIELAB": {"L*": 91, "a*": 0, "b*": 2, "C*": 2}, "sunlight_absorbed_by_an_opaque_piece_percent": 18, "daylight_through_a_10_nm_film_percent": 11, "width_of_hyperbolic_range_eV": 0.0, "absorption_of_a_small_sphere_in_water_um2_per_um3": {"400 to 700 nm": 7.0, "700 to 1350 nm": 1.3}, "mean_interband_ε2_from_800_to_2500_nm": 123}, "structure": {"cell": {"a": 9.065, "b": 2.725, "c": 4.741, "beta": 99.83}, "sites": [["Ru", "2a", 0, 0, 0], ["Rh", "2a", 0.2579, 0, 0.7654], ["Pt", "2a", 0.5047, 0, 0.5087], ["Pt", "2a", 0.7494, 0, 0.2499]], "relaxed_in": "r²SCAN", "starting_structure": "a calculated one from the Alexandria database"}, "ground_state": {"method": "r²SCAN", "program": "dft", "energy_above_hull_meV_per_atom": 28, "magnetic_order": "none"}, "notes_on_the_results": {"notes": ["The free electrons' plasma energy is 6.42 eV (7.4 along b, 7.2 along c and 4.1 perpendicular to the bc plane). The plasmon is given for light polarised in the direction in which the crystal conducts best. That polarisation's ε₁ first rises through zero at 8.71 eV, but with an ε₂ of 2.6 that is too damped to count as a plasmon. With such a loss a zero counts only if its width is under a fifth of its energy, and this one's width is 4.83 eV. That polarisation has no plasmon up to 24 eV.", "For light polarised in the direction in which the crystal conducts best, the ε₂ of the transitions between bands is already over 1 at 0.3 eV, the lowest energy that is looked at, so no onset is given.", "The absorption of a small sphere of it in water has no strong, clear peak between 0.5 and 5 eV, but rises to 90 μm² per μm³ by 5 eV. The sphere's plasmon needs ε₁ near −3.5 and a small ε₂.", "From 0.3 eV, the lowest energy that is looked at, to 0.71 eV, ε₁ is negative for one polarisation and positive for another. But to count as hyperbolic it has to be larger in size than ε₂ in both, and no such range is 0.05 eV wide. Within that stretch it comes nearest at 0.49 eV, where ε is −253 + 272i along c and 101 + 250i perpendicular to the bc plane."]}, "run_times": {"this_property": ["r²SCAN single point with independent-particle optics (4 atoms, 1,024 k-points, 76 bands, k·p interpolation between the k-points): 2.2 min on 4 vCPUs (Intel Xeon)."]}}